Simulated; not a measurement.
{"formula": "La2NF2", "space_group": "P-3m1", "property": "orbital make-up of the electronic states", "method": {"name": "r²SCAN+rVV10, with Löwdin's projections of the states", "program": "our DFT code", "known_error": "In our tests on 61 crystals, our DFT code and VASP agreed within 0.05 eV on a centre and 1 point on a share nine times in ten, but another choice of orbitals often changes a share by 10 to 60% of itself, and typically moves a centre by 0.1 eV, or by 0.3 for an early metal's d and 0.7 for a metal's p."}, "notes": ["Our DFT code projects the states on free atoms' orbitals, made orthogonal by Löwdin's method, and our own script averages over energy, so counts and shares are approximate.", "A shell's centre is the mean energy of the middle 80% of its filled states, over all its element's atoms, and its marks are the means around their 10% and 90% points. Its count includes its share of the bonds, so a formally empty shell has one too.", "What a shell has below the lowest energy that is counted, as in the 2s bands of N, O and F, is left out, so its count can be short.", "Energies are from the Fermi level, and states are counted down to −12 eV. A shell may have gaps between its marks, so its centre is a mean and needn't be a level. Weight in a distant band can pull a mark far out, and the centre too.", "Densities of states are of both spins, and are converged to about 5%, except beside narrow peaks and in dips. Those at the Fermi level are averaged over about 0.1 eV, so beside a steep edge they take in its tail.", "The rest of the states lies in shells that aren't named, such as most elements' outer s, or in no orbital, as between the atoms. Most metals' empty p shells aren't projected on, so their neighbours' counts and shares take in part of that weight.", "The d shell of La is wide enough to take in part of the neighbours' states, so its weight in the filled states and at the Fermi level can be too high.", "The f shell of La is empty in the free atom, so its count is mixed in from other states, and its weight in the filled states and at the Fermi level depends much on the projection."], "caution": "The crystal's structure or ground state is in some doubt; see the notes after the results.", "values": {"filled_shells": {"La 5d": {"electrons_per_atom": 1.4, "centre_eV": -3.42, "lower_mark_eV": -8.2, "upper_mark_eV": -0.2}, "La 4f": {"electrons_per_atom": 0.2, "centre_eV": -3.58, "lower_mark_eV": -8.0, "upper_mark_eV": -0.2}, "N 2p": {"electrons_per_atom": 4.0, "centre_eV": -3.26, "lower_mark_eV": -3.6, "upper_mark_eV": -3.0}, "F 2p": {"electrons_per_atom": 5.4, "centre_eV": -7.77, "lower_mark_eV": -8.5, "upper_mark_eV": -7.2}}, "states_at_the_fermi_level_per_eV_per_atom": 0.35, "mean_states_per_eV_per_atom_in_ranges_from_the_fermi_level": {"−1.5 to 0 eV": 0.13, "−0.3 to 0 eV": 0.32, "0 to 0.3 eV": 0.39, "0 to 1.5 eV": 0.43}, "shares_at_the_fermi_level_percent": {"La 5d": 77, "La 4f": 15, "F 2p": 4, "N 2p": 2, "the rest": 2}, "states_at_the_fermi_level_per_eV_per_atom_of_its_element": {"La 5d": 0.68, "La 4f": 0.13, "N 2p": 0.033, "F 2p": 0.034}}, "structure": {"cell": {"a": 3.797, "c": 6.767}, "sites": [["La", "2d", "1/3", "2/3", 0.2113], ["N", "1a", 0, 0, 0], ["F", "2d", "1/3", "2/3", 0.6079]], "relaxed_in": "r²SCAN+rVV10", "starting_structure": "a calculated one, made by putting other elements into a structure from the Materials Project or the Crystallography Open Database and relaxing it with the learned potential PET-OMat"}, "ground_state": {"method": "r²SCAN+rVV10", "program": "our DFT code", "energy_above_hull_meV_per_atom": 80, "magnetic_order": "none"}, "notes_on_the_results": {"notes": ["Within 1.5 eV of the Fermi level the density of states, per eV and atom and averaged over about 0.1 eV, is highest (0.62) at the upper end of that range. Unaveraged, it is under 0.002, as in a gap or a very light band, from about −2.83 to −0.88 eV.", "The remaining notes are on the crystal's structure and ground state.", "The crystal's relaxation moved far from the starting structure.", "The crystal's strongest bonds, judged by their lengths, formed layers before its relaxation, and now form a three-dimensional network."]}, "run_times": {"this_property": ["Our DFT code, r²SCAN+rVV10 single point with density of states (5 atoms, 726 k-points, 4,000-point k-mesh for the density of states): 8 s on 16 vCPUs (AMD EPYC)."]}}